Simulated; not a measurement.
{"formula": "KNiF3", "space_group": "Pm-3m", "property": "the elastic constants, and the bulk, shear and Young's moduli", "method": {"name": "small strains, starting from the crystal as relaxed in revPBE+D3", "program": "our DFT code", "run_in": "revPBE+D3", "as_run": ["Our DFT code strained the relaxed crystal, in revPBE+D3."], "in_general": "The cell is strained slightly along each independent direction, its atoms are relaxed, and the elastic constants are read from the stresses, in the ground state's own method and magnetic order. The moduli are Hill's means for a dense polycrystal at 0 K. They say how a perfect crystal gives at first, and nothing of when it yields or breaks. Our DFT code, VASP or ABINIT gives the forces and stresses, and our own scripts fit the constants to them. Outside our DFT code they also relax the atoms, and they correct VASP's stress for its cutoff."}, "notes": ["Our DFT code strained the relaxed crystal, in revPBE+D3."], "structure": {"cell": {"a": 4.064}, "sites": [["K", "1a", 0, 0, 0], ["Ni", "1b", 0.5, 0.5, 0.5], ["F", "3c", 0, 0.5, 0.5]], "relaxed_in": "revPBE+D3", "starting_structure": "a measured one from the Crystallography Open Database"}, "values": {"bulk_modulus_in_GPa": 72, "shear_modulus_in_GPa": 39, "Young's_modulus_in_GPa": 99}, "notes_on_the_results": {"notes": ["Elastic constants in GPa (atoms relaxed under strains of about 1%): C₁₁ = 136, C₁₂ = 39.9, C₄₄ = 33.9.", "A polycrystal, by Hill's mean: bulk modulus 71.9 GPa, shear modulus 39.0 GPa, Young's modulus 99.0 GPa, Poisson's ratio 0.27."]}, "run_times": {"this_calculation": ["Our DFT code, revPBE+D3 relaxation in a fixed cell for the elastic constants, 3 runs (10 atoms, 5×5×5 k-mesh, spin-polarised, 1 step): 4 to 6 s each on 4 vCPUs (AMD EPYC), summing to 16 s."]}}